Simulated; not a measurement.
{"material": "amorphous Sc₂O₃", "defect": "F in place of O", "method": "These results are calculated by density functional theory, in the hybrid HSE06 unless a key names another functional. The film is modelled by 6 periodic cells, with no surface, which were chosen from 11 for a low energy and a wide gap. First the learned potential PET-MAD-S 1.6 quenched them from the melt at about 300 K/ps, with springs to keep hot anions from pairing. r²SCAN then aged each by keeping whichever of over 100 local disturbances lowered it, and r²SCAN+rVV10 relaxed it to zero stress. Plain r²SCAN then relaxed its atoms once more. Each site is a random O atom of a cell. The film only relaxes about the defect, and isn't melted or annealed with it, so an impurity that was there during growth may be bonded otherwise. Our plane-wave PAW DFT code relaxed each charge at fixed volume and spin, first in r²SCAN (500 eV) from distorted starts and from the neighbouring charges' structures, and then in HSE06 (450 eV) from the best of those, at Γ. Spin–orbit coupling and zero-point motion are left out. Charged cells have Kumagai and Oba's correction, and vertical levels that of Gake et al., both in our own code, with the film's dielectric constants from perturbation theory in r²SCAN, at Γ in one to three of its cells.", "known_error": "In our tests, mostly on vacancies, H and main-group guests in oxides and nitrides, a site's thermodynamic level in HSE06 moved by 0.05 eV in VASP at the same structures (root mean square), by 0.2 in a cell four times as large, and by 0.2 with 60% more starts, which moved a mean of six sites by 0.1. Most hardly moved, and a few by 1 eV or more. Those starts moved HSE06's vertical levels by 0.4 eV, and formation energies in both HSE06 and r²SCAN by 0.2, apart from two sites in Si₃N₄. Where we compared them, HSE06's gaps of such cells lay from about 1.5 eV under measured ones (SiO₂ and AlN) to about 1 over (Nb₂O₅), so whether a level near an edge is in a real film's gap isn't settled.", "check_against_measurements": "In HSE06, eleven vertical levels in amorphous oxides were 0.9 eV from measured absorption, photoemission and detrapping energies (root mean square), which misses our bar of 0.6, though an absorption also has the attraction that these leave out. The error in a change was 1.2 eV, against 2.1 for predicting none. HSE06's thermodynamic levels in two silicate glasses failed against redox potentials in melts: under 80% of pairs were in order, and changes were worse than predicting none. A melt compensates each charge and these cells don't, and the errors follow the defect's charge, by about 1 eV for each unit.", "definitions": "A level is the Fermi level at which two relaxed charges are equal in energy, whatever barrier lies between them. A vertical level keeps the atoms of its first charge, and has no attraction between electron and hole. Each method's edges are its own highest filled and lowest empty levels of the same cell with nothing added. They can be tail states, and they and the film's own traps can lie on the miscoordinated atoms that a fast quench leaves. U is the level at which a charge gains an electron less that at which it loses one. It is given only at sites where every carrier is on or beside the defect, so its mean needn't be the difference of the mean levels. A carrier counts as spread if under about half of it lies in a sphere of 15 atoms' volume. So small a cell can't hold a shallow, hydrogen-like state. A state with no unpaired electron is spin-restricted. Each method has its own state of each charge, which is the lowest that it found, except that one with a spread carrier has to be 0.7 eV lower to count, and one with a carrier trapped elsewhere 0.5 eV. Charges that weren't tried can be lower, as the film itself can trap further carriers. A bond is any contact within 0.45 Å of the covalent radii's sum that no third atom bridges at over 80°. Formation energies have the Fermi level at the method's own valence edge, and exchange atoms with F₂ molecules and O₂ molecules. They leave out what the glass itself gained, where undoing the defect shows a gain. An atom's spin or share is that in its Voronoi cell.", "charges_tried": ["+1", "0", "−1"], "site": "2 of 6", "place_angstrom": [4.37, 1.11, 4.86], "bonds_of_the_O_that_was_there_in_r2scan": "Sc at 2.02, Sc at 2.06, Sc at 2.16, Sc at 2.24 Å", "the_host_cells_atoms_by_number_of_bonds_in_r2scan": {"O": {"3": 11, "4": 45, "5": 7}, "Sc": {"5": 8, "6": 30, "7": 4}}, "structure_before_relaxing_made_from_the_r2scan_host": {"lattice_angstrom": [[10.679, -0.24, -0.028], [-0.235, 10.701, 0.098], [-0.025, 0.101, 10.913]], "positions_angstrom": {"O1": [5.92, 8.95, 7.25], "O2": [6.5, 0.96, 1.56], "O3": [4.73, 3.15, 10.09], "O4": [3.81, 9.25, 5.46], "O5": [9.81, 4.94, 9.51], "O6": [1.84, 2.61, 9.66], "O7": [7.62, 6.35, 4.8], "O8": [2.94, 4.02, 7.15], "O9": [4.9, 6.62, 2.49], "O10": [10.43, 7.69, 9.77], "O11": [0.27, 3.4, 7.5], "O12": [9.78, 7.19, 1.46], "O13": [8.66, 9.43, 6.65], "O14": [5.4, 3.87, 2.18], "O15": [0.79, 4.89, 5.34], "O16": [3.0, 8.47, 8.51], "O17": [10.64, 4.6, 1.45], "O18": [6.37, 9.04, 4.39], "O19": [2.04, 5.55, 9.33], "O20": [6.69, 1.15, 6.98], "O21": [1.56, 1.5, 5.84], "O22": [7.28, 8.79, 1.49], "O23": [6.85, 0.42, 9.81], "O24": [7.48, 5.99, 2.14], "O25": [5.34, 8.42, 10.46], "O26": [2.29, 5.14, 2.94], "O27": [6.1, 3.7, 5.0], "O28": [8.24, 4.05, 6.85], "O29": [1.29, 0.36, 8.32], "O30": [7.5, 6.68, 7.44], "O31": [1.8, 9.59, 10.68], "O32": [0.9, 9.57, 5.97], "O33": [9.41, 0.89, 8.47], "O34": [2.54, 3.85, 0.85], "O35": [9.06, 3.63, 4.31], "O36": [9.48, 1.37, 5.72], "O37": [9.7, -0.19, 11.23], "O38": [3.92, 1.31, 7.78], "O39": [8.08, 3.59, 1.12], "O40": [8.03, 8.69, 9.21], "O41": [1.45, 1.08, 0.92], "O42": [2.27, 7.43, 3.95], "O43": [7.36, 2.96, 9.67], "O44": [1.53, 10.26, 3.21], "O45": [9.19, 9.48, 3.32], "O46": [4.82, 6.32, 5.17], "O47": [4.97, 6.29, 7.97], "O48": [2.33, 6.69, 6.5], "O49": [10.19, 6.74, 4.07], "O50": [10.32, 6.41, 6.93], "O51": [7.57, 6.5, 10.36], "O52": [10.01, 2.49, 10.49], "O53": [8.98, 1.26, 2.2], "O54": [6.88, 1.05, 4.25], "O55": [2.14, 6.92, 0.93], "O56": [3.67, 1.61, 2.14], "O57": [4.33, 9.41, 2.17], "O58": [0.57, 2.4, 3.29], "O59": [5.45, 3.69, 7.64], "O60": [4.99, 5.65, 10.79], "O61": [4.11, 0.42, 10.58], "O62": [3.42, 3.53, 4.47], "Sc63": [9.56, 3.13, 2.46], "Sc64": [4.39, 2.8, 6.05], "Sc65": [9.19, 6.71, 8.6], "Sc66": [9.34, 5.32, 5.41], "Sc67": [2.61, 10.26, 1.5], "Sc68": [2.02, 2.23, 7.72], "Sc69": [4.03, 4.77, 8.87], "Sc70": [5.4, 2.01, 3.08], "Sc71": [3.97, 7.75, 6.91], "Sc72": [6.36, 5.16, 6.64], "Sc73": [5.76, 1.93, 8.77], "Sc74": [3.26, 2.12, 0.15], "Sc75": [9.01, 8.55, 0.05], "Sc76": [5.55, 10.08, 0.5], "Sc77": [1.72, 7.7, 9.99], "Sc78": [8.94, 5.42, 0.62], "Sc79": [-0.39, 10.89, 6.84], "Sc80": [1.17, 5.24, 7.44], "Sc81": [2.37, 3.09, 2.8], "Sc82": [7.77, 2.39, 5.55], "Sc83": [7.61, 10.4, 8.22], "Sc84": [6.18, 7.11, 0.94], "Sc85": [0.82, 4.22, 10.56], "Sc86": [7.37, 8.13, 5.98], "Sc87": [0.87, 7.71, 5.48], "Sc88": [8.61, 7.55, 3.05], "Sc89": [3.53, 5.56, 1.33], "Sc90": [5.51, 10.53, 5.68], "Sc91": [6.29, 7.58, 8.94], "Sc92": [2.85, 10.33, 9.07], "Sc93": [9.14, 3.12, 8.57], "Sc94": [0.04, 0.42, 2.34], "Sc95": [6.23, 3.95, 0.29], "Sc96": [0.89, 6.57, 2.48], "Sc97": [4.29, 8.16, 3.73], "Sc98": [7.44, 10.43, 3.02], "Sc99": [6.1, 5.31, 3.58], "Sc100": [2.54, -0.04, 4.89], "Sc101": [2.83, 5.45, 4.86], "Sc102": [0.22, 2.91, 5.29], "Sc103": [8.21, 1.5, 0.21], "Sc104": [0.36, 1.0, 10.06], "F105": [4.37, 1.11, 4.86]}}, "gap_in_hse06_ev": 5.66, "gap_in_r2scan_ev": 4.41, "levels": [{"charges": "+1/0", "above_valence_edge_in_hse06_ev": 4.93, "below_conduction_edge_in_hse06_ev": 0.74, "above_valence_edge_in_r2scan_ev": 4.16, "notes_on_hse06": ["Here a carrier lies mainly on the film's atoms beyond the defect's first neighbours at charge 0, in a trap that the film has anyway or that the defect made."]}, {"charges": "0/−1", "above_valence_edge_in_hse06_ev": 5.09, "below_conduction_edge_in_hse06_ev": 0.58, "above_valence_edge_in_r2scan_ev": 4.21, "notes_on_hse06": ["Here a carrier lies mainly on the film's atoms beyond the defect's first neighbours at charge 0 and −1, in a trap that the film has anyway or that the defect made."]}], "states_in_hse06": [{"charge": "+1", "unpaired_electrons": 0, "lowest_of_the_charges_tried_at_fermi_levels": "below 4.93 eV", "formation_energy_in_hse06_ev": -3.79, "formation_energy_in_r2scan_ev": -3.04, "correction_included_in_hse06_ev": 0.08, "bonds_of_the_added_F": "Sc at 2.13, Sc at 2.14, Sc at 2.25, Sc at 2.54 Å", "unpaired_electrons_tried_in_either_method": [0], "starts": {"HSE06": 2, "r²SCAN": 8}, "largest_force_ev_per_angstrom": 0.015, "relaxed_positions_of_atoms_that_moved_over_0.15_angstrom": {"Sc70": [5.48, 2.07, 2.9], "Sc100": [2.41, -0.13, 4.92]}}, {"charge": "0", "unpaired_electrons": 1, "carriers": "some trapped elsewhere in the film", "lowest_of_the_charges_tried_at_fermi_levels": "above 4.93 eV and below 5.09 eV", "formation_energy_in_hse06_ev": 1.14, "formation_energy_in_r2scan_ev": 1.12, "bonds_of_the_added_F": "Sc at 2.10, Sc at 2.12, Sc at 2.20 Å", "atoms_with_most_spin": [{"atom": "Sc95", "spin": 0.38, "from_the_added_atom_angstrom": 5.9, "bonds": "O at 2.08, O at 2.09, O at 2.10, O at 2.16, O at 2.19 Å"}, {"atom": "Sc70", "spin": 0.26, "from_the_added_atom_angstrom": 2.9, "bonds": "O at 1.98, O at 2.04, O at 2.05, O at 2.15 Å"}], "other_minima": [{"uncorrected_energy_over_this_in_hse06_ev": 0.12, "unpaired_electrons": 1}, {"uncorrected_energy_over_this_in_hse06_ev": 0.18, "unpaired_electrons": 1}], "unpaired_electrons_tried_in_either_method": [1], "starts": {"HSE06": 5, "r²SCAN": 13}, "largest_force_ev_per_angstrom": 0.015, "relaxed_positions_of_atoms_that_moved_over_0.15_angstrom": {"O2": [6.64, 0.73, 1.53], "O14": [5.29, 4.06, 2.21], "O54": [6.73, 1.12, 4.2], "Sc70": [5.59, 2.09, 2.66], "Sc100": [2.41, -0.12, 4.93], "F105": [4.24, 1.1, 5.0]}}, {"charge": "−1", "unpaired_electrons": 0, "carriers": "some trapped elsewhere in the film", "lowest_of_the_charges_tried_at_fermi_levels": "above 5.09 eV", "formation_energy_in_hse06_ev": 6.22, "formation_energy_in_r2scan_ev": 5.33, "correction_included_in_hse06_ev": 0.12, "bonds_of_the_added_F": "Sc at 2.09, Sc at 2.12, Sc at 2.19 Å", "trapped_pairs": [{"what": "a pair of electrons", "mainly_on": [{"atom": "Sc95", "share": 0.26, "from_the_added_atom_angstrom": 5.9, "bonds": "O at 2.10, O at 2.12, O at 2.13, O at 2.17, O at 2.18 Å"}, {"atom": "Sc70", "share": 0.21, "from_the_added_atom_angstrom": 3.0, "bonds": "O at 1.98, O at 2.05, O at 2.07, O at 2.22 Å"}, {"atom": "Sc103", "share": 0.16, "from_the_added_atom_angstrom": 6.0, "bonds": "O at 2.12, O at 2.18, O at 2.19, O at 2.20, O at 2.23, O at 2.30, O at 2.80 Å"}]}], "other_minima": [{"uncorrected_energy_over_this_in_hse06_ev": 0.12, "unpaired_electrons": 2}, {"uncorrected_energy_over_this_in_hse06_ev": 0.17, "unpaired_electrons": 2}], "unpaired_electrons_tried_in_either_method": [0, 2], "starts": {"HSE06": 5, "r²SCAN": 23}, "largest_force_ev_per_angstrom": 0.021, "relaxed_positions_of_atoms_that_moved_over_0.15_angstrom": {"O2": [6.65, 0.57, 1.6], "O3": [4.6, 3.28, 9.95], "O14": [5.26, 4.08, 2.19], "O22": [7.38, 8.66, 1.53], "O37": [9.87, -0.31, 11.3], "O46": [4.72, 6.41, 5.1], "O54": [6.74, 1.12, 4.22], "Sc70": [5.63, 2.08, 2.55], "Sc100": [2.4, -0.12, 4.94], "Sc103": [7.96, 1.61, 0.29], "F105": [4.23, 1.09, 5.02]}}]}